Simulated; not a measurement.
{"formula": "AgCuO2", "space_group": "I4_122", "property": "refractive index and optical absorption", "method": {"name": "r²SCAN by independent particles, moved to HSE06's gap, without excitons, local fields, phonons or spin–orbit coupling", "program": "dft", "known_error": "We have no test on magnets, and in our tests on 54 other crystals with direct gaps over 1.2 eV, it missed the refractive index measured below the gap by 3% on average."}, "notes": ["HSE06 can hold up moments and open a false gap in a compound of more than divalent copper that is really a metal.", "The onsets share the error of HSE06's gap. In our tests on nine magnetic oxides of copper, HSE06's gap was always wider than the measured one, by 1.4 eV on average.", "The remaining notes are on the crystal's structure and ground state.", "r²SCAN binds monovalent Cu in oxides too weakly against divalent Cu and the metal, by about 0.1 eV for each Cu atom in our test against measurement. So it makes Cu₂O unstable against CuO and Cu, though the real one is stable.", "r²SCAN can choose the wrong magnetic order, or give one to a crystal that really has none."], "caution": "Some of these results are doubtful; see the notes after them.", "structure": {"cell": {"a": 4.366, "c": 10.516}, "sites": [["Ag", "4a", 0, 0, 0], ["Cu", "4b", 0, 0, 0.5], ["O", "8f", 0.2984, 0.25, 0.125]], "relaxed_in": "r²SCAN", "starting_structure": "a calculated one from the Alexandria database"}, "values": {"refractive_index_at_long_wavelengths": 3.79, "electronic_permittivity": 14.3, "refractive_index_at_589_nm": 3.77, "refractive_index_at_589_nm_by_polarisation": {"across c": 3.69, "along c": 3.95}, "birefringence_at_long_wavelengths": 0.367, "birefringence_at_589_nm": 0.909, "abbe_number": null, "onset_of_direct_absorption_at_1_per_μm_eV": 1.73, "onset_above_band_gap_eV": 0.28, "onset_of_direct_absorption_at_10_per_μm_eV": 1.77, "direct_absorption_at_589_nm_per_μm": 99, "efficiency_of_an_ideal_solar_cell_0.5_μm_thick_by_direct_absorption_percent": 22.8}, "ground_state": {"method": "r²SCAN", "program": "dft", "energy_above_hull_meV_per_atom": 70, "magnetic_order": "antiferromagnetic"}, "notes_on_the_results": {"notes": ["Every transition is moved up by 1.43 eV, which makes the least direct gap 1.73 eV, as in HSE06. The band gap in HSE06 is 1.44 eV, and without phonons nothing is absorbed between the two.", "The transition across r²SCAN's least direct gap is weak: its Kane energy 2|p|²/m is 0.21 eV, as a mean over polarisations (0.13 across c and 0.35 along c). No transition at that point up to 3.0 eV higher has a mean Kane energy of 1 eV. But absorption is strong just above that gap, so the transition across the least direct gap doesn't describe the edge.", "The polarisations' onsets lie close together: their spread, from where one reaches 1 per μm to where all do, is 0.02 eV.", "Up to 9 eV, the mean ε₂, smoothed by 0.1 eV, has peaks of 48 at 2.0 eV, 8.9 at 3.5 eV and 5.2 at 7.8 eV.", "Light of 589 nm lies above the direct gap, so the index there is the real part of a complex one, which we haven't tested and which can change fast with the wavelength. The mean index doesn't rise from 656 nm to 486, where it is 7.68 and 2.30, so it has no Abbe number.", "Sunlight (AM1.5G) offers 31.1 mA/cm² above the band gap of 1.44 eV, of which a film 500 nm thick on a mirror, with no reflection at its front, absorbs 21.7 by direct transitions. With only the radiative loss of a perfect absorber with that gap, a film's efficiency would be 22.8%. That is as uncertain as the absorption near the edge.", "The shift exceeds the gap that it corrects, so the strength of the absorption near the edge is uncertain. Where that absorption is strong, the index is uncertain too, even at long wavelengths. In a magnet one shift for all transitions is crude, and those within an ion's own shell, which colour many such crystals, are missing. Its magnetic order, with its orbitals, has less symmetry than the given structure, and so adds to any difference between polarisations. Domains, or warmth, would average that part out.", "The order of its spins splits polarisations that the given structure makes alike, so the spread of the onsets is unsure, and the birefringence may owe something to that order.", "The remaining notes are on the crystal's structure and ground state.", "The crystal lies 70 meV per atom above another structure of this formula, in space group P6_3/mmc.", "Another structure of this formula, a measured one (COD 1509290) in space group C2/m, lies 42 meV per atom below the crystal.", "In its magnetic order, a distortion strains the crystal by up to 2.5% and shifts atoms by up to 0.04 Å, which is averaged out in the structure that is given.", "Without a U, the gap in r²SCAN of a compound with moments on an open d shell can be several times too narrow."]}, "run_times": {"this_property": ["HSE06 single point with band energies (16 atoms, 36 k-points, bands at 8 k-points, spin-polarised): 2.0 min on 16 vCPUs (Intel Xeon).", "r²SCAN single point with independent-particle optics (16 atoms, 512 k-points, 145 bands, k·p interpolation between the k-points, spin-polarised): 3.9 min on 16 vCPUs (Intel Xeon).", "r²SCAN single point with independent-particle optics (16 atoms, 512 k-points, 1 k-point for the optics, 19 empty bands, spin-polarised): 7.6 min on 16 vCPUs (Intel Xeon).", "Together these used 3.6 vCPU-hours."]}}